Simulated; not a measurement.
{"formula": "K2TlNbO4", "space_group": "Fmm2", "property": "refractive index and optical absorption", "method": {"name": "r²SCAN by independent particles, moved to HSE06's gap, without excitons, local fields, phonons or spin–orbit coupling", "program": "dft", "known_error": "In our tests on 54 crystals with direct gaps over 1.2 eV, it missed the refractive index measured below the gap by 3% on average, while Abbe numbers were about a quarter too high, and absorption near the edge was often only half the measured."}, "notes": ["The onsets share the error of HSE06's gap. In our tests on 25 oxides of early transition metals to which it gave 2 to 4 eV, HSE06 missed the measured gap, mostly an edge of absorption, by 0.4 eV on average, and was usually too wide.", "Coordinates of k are in the reciprocal axes of the conventional cell.", "The remaining notes are on the crystal's structure and ground state.", "In a wide-gap oxide of Ti, V, Nb, Ta, Mo or W, the gap in r²SCAN is typically 0 to 15% below the measured edge of absorption, by our tests.", "With spin–orbit coupling a gap in r²SCAN is usually too narrow, so it needn't be nearer the real one than the gap without."], "caution": "Some of these results are doubtful; see the notes after them.", "structure": {"cell": {"a": 7.421, "b": 8.495, "c": 10.918}, "sites": [["K", "8b", 0.25, 0.25, 0], ["Tl", "4a", 0, 0, 0.2266], ["Nb", "4a", 0, 0, 0.7578], ["O", "8c", 0, 0.1772, 0.6604], ["O", "8d", 0.2064, 0, 0.8566]], "relaxed_in": "r²SCAN", "starting_structure": "a calculated one from the Alexandria database"}, "values": {"refractive_index_at_long_wavelengths": 1.84, "electronic_permittivity": 3.37, "refractive_index_at_589_nm": 1.89, "refractive_index_at_589_nm_by_polarisation": {"along a": 1.94, "along b": 1.88, "along c": 1.84}, "birefringence_at_long_wavelengths": 0.081, "birefringence_at_589_nm": 0.097, "abbe_number": 22, "onset_of_direct_absorption_at_1_per_μm_eV": 4.44, "onset_above_band_gap_eV": 0.51, "onset_of_direct_absorption_at_10_per_μm_eV": 4.45, "direct_absorption_at_589_nm_per_μm": 0, "efficiency_of_an_ideal_solar_cell_0.5_μm_thick_by_direct_absorption_percent": 0.0}, "ground_state": {"method": "r²SCAN", "program": "dft", "energy_above_hull_meV_per_atom": 71, "magnetic_order": "none"}, "notes_on_the_results": {"notes": ["Every transition is moved up by 0.73 eV, which makes the least direct gap 4.44 eV, as in HSE06. The band gap in HSE06 is 3.94 eV, and without phonons nothing is absorbed between the two.", "The transition across r²SCAN's least direct gap, at the zone-boundary point k = (0.5, 0.5, 0.5), is allowed: its Kane energy 2|p|²/m is 1.14 eV, as a mean over polarisations (1.9 along a, 0.64 along b and 0.88 along c).", "Up to 11 eV, the mean ε₂, smoothed by 0.1 eV, has peaks of 2.0 at 4.6 eV, 3.2 at 5.5 eV, 6.1 at 7.2 eV and 5.0 at 9.1 eV.", "Spin–orbit coupling, which is left out, narrows the least direct gap by 0.28 eV, and may move the onsets by as much."]}, "run_times": {"this_property": ["HSE06 single point with band energies (8 atoms, 32 k-points, bands at 1 k-point): 5 s on 16 vCPUs (AMD EPYC).", "r²SCAN single point with independent-particle optics (8 atoms, 96 k-points, 48-point k-mesh for the optics, 73 bands, k·p interpolation between the k-points): 42 s on 4 vCPUs (Intel Xeon).", "r²SCAN single point with independent-particle optics (8 atoms, 96 k-points, 1 k-point for the optics, 23 empty bands): 18 s on 4 vCPUs (Intel Xeon).", "Together these used 5.3 vCPU-minutes."]}}